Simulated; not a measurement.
{"formula": "La2PdAu3Sn2", "space_group": "P3m1", "property": "electric field gradients and quadrupole couplings", "method": {"name": "r²SCAN", "program": "our DFT code", "known_error": "These runs use's own PAW data, which differ from the ground state's."}, "notes": ["The gradients are for atoms at rest. Vzz is the tensor's principal value of largest size. A coupling is the size of eQVzz/h, for the isotope's tabulated quadrupole moment Q (Stone, IAEA, INDC(NDS)-0833, 2021). A site's number counts its element's sites in the structure's order.", "Spin–orbit coupling is left out, which can move the gradients at and beside Au and Sn. In our tests it moved some heavy elements' by next to nothing, and Bi's in Bi₂Se₃ by over half."], "caution": "Some of these results are doubtful; see the notes after them.", "values": {"sites": {"La1": {"Vzz_1e21_V_per_m2": 0.38, "asymmetry": 0.0, "isotope": "139La", "quadrupole_coupling_size_MHz": 1.91, "highest_NQR_line_MHz": 0.409}, "La2": {"Vzz_1e21_V_per_m2": -1.79, "asymmetry": 0.0, "isotope": "139La", "quadrupole_coupling_size_MHz": 8.93, "highest_NQR_line_MHz": 1.91}, "Pd": {"Vzz_1e21_V_per_m2": 2.97, "asymmetry": 0.0, "isotope": "105Pd", "quadrupole_coupling_size_MHz": 47.3, "highest_NQR_line_MHz": 14.2}, "Au1": {"Vzz_1e21_V_per_m2": 5.66, "asymmetry": 0.0, "Vzz_axis": "along c (towards a neighbouring Pd)", "isotope": "197Au", "quadrupole_coupling_size_MHz": 74.9, "highest_NQR_line_MHz": 37.4}, "Au2": {"Vzz_1e21_V_per_m2": 0.95, "asymmetry": 0.0, "Vzz_axis": "along c (along its bonds to Au and La)", "isotope": "197Au", "quadrupole_coupling_size_MHz": 12.5, "highest_NQR_line_MHz": 6.26}, "Au3": {"Vzz_1e21_V_per_m2": -2.36, "asymmetry": 0.0, "Vzz_axis": "along c (towards a neighbouring Au)", "isotope": "197Au", "quadrupole_coupling_size_MHz": 31.2, "highest_NQR_line_MHz": 15.6}, "Sn1": {"Vzz_1e21_V_per_m2": 3.79, "asymmetry": 0.0}, "Sn2": {"Vzz_1e21_V_per_m2": -10.0, "asymmetry": 0.0}}}, "structure": {"cell": {"a": 4.739, "c": 9.708}, "sites": [["La", "1a", 0, 0, 0], ["La", "1b", "1/3", "2/3", 0.498], ["Pd", "1a", 0, 0, 0.3264], ["Au", "1a", 0, 0, 0.6463], ["Au", "1b", "1/3", "2/3", 0.1664], ["Au", "1b", "1/3", "2/3", 0.8544], ["Sn", "1c", "2/3", "1/3", 0.2653], ["Sn", "1c", "2/3", "1/3", 0.7479]], "relaxed_in": "r²SCAN", "starting_structure": "a calculated one from the Open Quantum Materials Database"}, "ground_state": {"method": "r²SCAN", "program": "our DFT code", "energy_above_hull_meV_per_atom": 51, "magnetic_order": "none"}, "notes_on_the_results": {"notes": ["At Au2, a coarser mesh of k-points changes the gradient by 23%.", "By Löwdin's projections in our DFT code, Au1's d orbitals hold 9.62 electrons, and dxy + dx²−y² − (dxz + dyz)/2 − dz² is −0.03, with z along the axis of Vzz; Au2's d orbitals hold 9.61 electrons, and dxy + dx²−y² − (dxz + dyz)/2 − dz² is −0.02, with z along the axis of Vzz; Au3's d orbitals hold 9.62 electrons, and dxy + dx²−y² − (dxz + dyz)/2 − dz² is −0.02, with z along the axis of Vzz. These counts move charge from anions to cations, so they compare only between sites with like neighbours, and to about 0.03 electron. A positive imbalance makes Vzz more positive, but uneven p orbitals, which aren't counted, often outweigh it.", "The gradient at Pd is what is left of large parts that cancel. In our repeats of gradients over 0.3 × 10²¹ V/m² that passed our other checks, our DFT code's and VASP's sizes differed by over a quarter at 3 of 36 sites of Pd.", "The gradient at Au1, Au2 and Au3 is less sure than the known error says. Those of linear gold(I) were 11 to 38% too small, and those of square-planar gold(III) up to 1.9 mm/s off, most of all where the measured one is near zero.", "At La1, La2, Pd, Sn1 and Sn2, a coarser mesh of k-points may change the gradient by up to a quarter, or by 0.04 × 10²¹ V/m² where it is small."]}, "run_times": {"this_property": ["Our DFT code, r²SCAN single point with electric field gradients (8 atoms, 2,601 k-points): 95 s on 4 vCPUs (Intel Xeon).", "Our DFT code, r²SCAN single point with electric field gradients on a coarser k-mesh as a check (8 atoms, 1,125 k-points): 71 s on 4 vCPUs (Intel Xeon).", "Our DFT code, r²SCAN single point (8 atoms, 540 k-points): 45 s on 4 vCPUs (AMD EPYC).", "Together these used 14 vCPU-minutes."]}}